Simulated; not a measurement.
{"formula": "Mg3Ti9O20", "space_group": "P1", "property": "a calculation that gave no result", "of": {"calculation": "a search for hops in a learned potential", "settings": {"ion": "Mg", "by": "interstitial"}}, "method": {"name": "a search for hops in a learned potential, for the crystal as relaxed in r²SCAN+U (U = 1.4 eV on Ti)", "program": "UPET 0.3.1, and the DFT code"}, "notes": ["The remaining notes are on the crystal's structure and ground state.", "r²SCAN+U can choose the wrong magnetic order, or give one to a crystal that really has none.", "A U can give moments to a compound with one d electron that really has none, as it does the metal SrVO₃, and VO₂, whose ions really pair.", "With a U, an order of the d orbitals can distort a crystal far more than it really does."], "caution": "The crystal's structure or ground state is in some doubt; see the notes after the results.", "structure": {"cell": {"a": 7.464, "b": 10.467, "c": 10.699, "alpha": 97.25, "beta": 105.42, "gamma": 109.82}, "sites": [["Mg", "1a", 0, 0, 0], ["Mg", "1a", 0.0007, 0.4993, 0.9992], ["Mg", "1a", 0.4435, 0.3324, 0.5002], ["Mg", "1a", 0.4464, 0.8339, 0.5004], ["Mg", "1a", 0.5001, 0.2495, 0.0013], ["Mg", "1a", 0.502, 0.7504, 0.0006], ["Ti", "1a", 0.0738, 0.2095, 0.8181], ["Ti", "1a", 0.0762, 0.7061, 0.8194], ["Ti", "1a", 0.1909, 0.0347, 0.3139], ["Ti", "1a", 0.1907, 0.5324, 0.314], ["Ti", "1a", 0.2556, 0.2972, 0.1835], ["Ti", "1a", 0.2569, 0.8005, 0.1849], ["Ti", "1a", 0.3756, 0.6269, 0.6867], ["Ti", "1a", 0.3783, 0.1263, 0.6864], ["Ti", "1a", 0.5697, 0.4558, 0.8144], ["Ti", "1a", 0.5749, 0.958, 0.8182], ["Ti", "1a", 0.6856, 0.7823, 0.3123], ["Ti", "1a", 0.6867, 0.285, 0.3163], ["Ti", "1a", 0.7551, 0.0503, 0.1828], ["Ti", "1a", 0.7576, 0.5464, 0.1807], ["Ti", "1a", 0.8704, 0.3765, 0.6842], ["Ti", "1a", 0.8737, 0.8768, 0.6881], ["Ti", "1a", 0.9443, 0.0793, 0.5003], ["Ti", "1a", 0.9494, 0.5853, 0.5002], ["O", "1a", 0.0068, 0.8526, 0.862], ["O", "1a", 0.008, 0.3519, 0.8653], ["O", "1a", 0.0335, 0.1341, 0.1865], ["O", "1a", 0.0362, 0.6366, 0.1852], ["O", "1a", 0.0966, 0.0381, 0.684], ["O", "1a", 0.1014, 0.5479, 0.6836], ["O", "1a", 0.1425, 0.9217, 0.1361], ["O", "1a", 0.1444, 0.4226, 0.1375], ["O", "1a", 0.2068, 0.6889, 0.9975], ["O", "1a", 0.2091, 0.1892, 0.0027], ["O", "1a", 0.2311, 0.1392, 0.4998], ["O", "1a", 0.2405, 0.6451, 0.5007], ["O", "1a", 0.2995, 0.409, 0.3633], ["O", "1a", 0.3056, 0.9108, 0.3617], ["O", "1a", 0.3488, 0.7932, 0.8132], ["O", "1a", 0.3496, 0.2922, 0.8162], ["O", "1a", 0.403, 0.1967, 0.3157], ["O", "1a", 0.4124, 0.6981, 0.314], ["O", "1a", 0.4364, 0.4777, 0.638], ["O", "1a", 0.4448, 0.9802, 0.6381], ["O", "1a", 0.5065, 0.6039, 0.8635], ["O", "1a", 0.507, 0.1038, 0.8638], ["O", "1a", 0.5343, 0.8821, 0.1861], ["O", "1a", 0.5365, 0.3869, 0.1892], ["O", "1a", 0.5868, 0.2887, 0.684], ["O", "1a", 0.5991, 0.7918, 0.6875], ["O", "1a", 0.6438, 0.1699, 0.1354], ["O", "1a", 0.6445, 0.6713, 0.1384], ["O", "1a", 0.7074, 0.9381, 0.999], ["O", "1a", 0.7088, 0.4402, 0.002], ["O", "1a", 0.7372, 0.4045, 0.5003], ["O", "1a", 0.7403, 0.892, 0.5004], ["O", "1a", 0.8048, 0.1548, 0.3649], ["O", "1a", 0.8063, 0.6622, 0.3662], ["O", "1a", 0.8465, 0.5417, 0.8122], ["O", "1a", 0.8496, 0.0398, 0.8135], ["O", "1a", 0.9116, 0.9459, 0.3164], ["O", "1a", 0.9189, 0.4567, 0.3168], ["O", "1a", 0.9384, 0.7285, 0.6341], ["O", "1a", 0.9427, 0.2235, 0.636]], "relaxed_in": "r²SCAN+U (U = 1.4 eV on Ti)", "starting_structure": "a calculated one from the Materials Project"}, "ground_state": {"method": "r²SCAN+U", "program": "dft", "energy_above_hull_meV_per_atom": 0, "magnetic_order": "ferrimagnetic", "kind_of_order_is_decided_in_this_method": false}, "notes_on_the_results": {"notes": ["No barrier is given for interstitial Mg, since the search in the learned potential failed to reach the saddle of a hop that may decide the barrier. So DFT had no sound path to calculate. The search ran in the learned potential PET-OMat, in a supercell of 128 atoms that repeats every 10.6 Å, with the crystal's lattice held. The interstitial and its saddles were then relaxed again in a cell of 256 atoms (14.6 Å), whose energies are given. The potential has no notion of charge. The interstitial can rest in several forms. Form A is at (0.83, 0.75, 0.00), with 5 O at 2.06 to 2.21 Å and 2 Mg at 2.65 Å. Form B, which is as low, is at (0.83, 0.25, 0.00), with 5 O at 2.06 to 2.21 Å and 2 Mg at 2.65 Å. Form C, which is as low, is at (0.33, 0.50, 0.00), with 5 O at 2.07 to 2.22 Å and 2 Mg at 2.66 Å. Form D, which is as low, is at (0.33, 0.00, 0.00), with 5 O at 2.07 to 2.22 Å and 2 Mg at 2.65 Å. Form E, which is 0.16 eV higher, is at (0.59, 0.10, 0.50), with 7 O at 2.13 to 2.43 Å, 5 Ti at 2.81 to 3.05 Å and 2 Mg at 2.75 to 3.10 Å. Form F, which is 0.16 eV higher, is at (0.59, 0.60, 0.50), with 7 O at 2.13 to 2.44 Å, 5 Ti at 2.81 to 3.05 Å and 2 Mg at 2.75 to 3.10 Å. Form G, which is 0.27 eV higher, is at (0.11, 0.34, 0.50), with 5 O at 2.08 to 2.30 Å, 2 more O at 2.59 to 2.64 Å, 6 Ti at 2.73 to 3.19 Å and 1 Mg at 2.68 Å. Form I, which is 0.49 eV higher, is at (0.57, 0.04, 0.39), with 5 O at 1.97 to 2.14 Å, 6 Ti at 2.78 to 3.15 Å and 1 Mg at 2.73 Å. Form J, which is 0.49 eV higher, is at (0.57, 0.54, 0.39), with 5 O at 1.97 to 2.15 Å, 6 Ti at 2.78 to 3.15 Å and 1 Mg at 2.73 Å. Form K, which is 0.49 eV higher, is at (0.67, 0.59, 0.61), with 5 O at 1.97 to 2.15 Å, 6 Ti at 2.78 to 3.15 Å and 1 Mg at 2.73 Å. Form L, which is 0.49 eV higher, is at (0.68, 0.09, 0.61), with 5 O at 1.97 to 2.15 Å, 6 Ti at 2.78 to 3.15 Å and 1 Mg at 2.73 Å. Form M, which is 0.55 eV higher, is at (0.07, 0.29, 0.39), with 5 O at 1.96 to 2.12 Å, 6 Ti at 2.77 to 3.13 Å and 1 Mg at 2.73 Å. Form P, which is 0.56 eV higher, is at (0.77, 0.74, 0.90), with 5 O at 1.97 to 2.25 Å, 5 Ti at 2.85 to 3.14 Å and 2 Mg at 2.72 Å. Form S, which is 0.56 eV higher, is at (0.37, 0.04, 0.10), with 5 O at 1.97 to 2.22 Å, 5 Ti at 2.85 to 3.14 Å and 2 Mg at 2.73 Å. Form H is 0.27 eV higher, N is 0.55 eV higher, O is 0.56 eV higher, Q is 0.56 eV higher, R is 0.56 eV higher, T is 0.56 eV higher, U is 0.58 eV higher and V is as low. Energies are counted from the interstitial's lowest form. The interstitial's lowest hops are one from form F to form J, of 1.15 Å, with its saddle at 0.52 eV; one from form E to form I, of 1.15 Å, at 0.52 eV; one from form F to form K, of 1.17 Å, at 0.52 eV; one from form E to form L, of 1.17 Å, at 0.52 eV; one from form G to form M, of 1.13 Å, at 0.59 eV. Of 280 candidate hops, 90 were followed to a saddle, and 45 of those proved to be several hops in a row. The search dropped 2 of the 280 beforehand, for lying over about 5 eV halfway or for sliding to another resting place. As the potential relaxes them, without DFT, the hops that it followed to a saddle cross the crystal along [210] at 1.04 eV, which is at best an upper limit. That figure doesn't count as a value. Halfway along, and roughly relaxed by the potential in the smaller cell, 6 hops whose saddles weren't reached lie at 0.36 eV (though its saddle is probably over 0.58), 0.38 eV (though its saddle is probably over 0.61), 0.38 eV (though its saddle is probably over 0.57), 0.39 eV (though its saddle is probably over 0.61), 0.71 eV and 0.72 eV. The search broke down there, so that is no result. 3 of their bands had their highest images at 14.23 eV, 3.65 eV and 2.29 eV when given up, which is no result either. Every barrier, place, length and energy here, but the perfect crystal's, comes from structures that the learned potential relaxed and DFT didn't. Fixed settings of the search for hops, unless a run says otherwise: BFGS relaxes the defect's forms to 0.015 eV/Å or for 150 steps, whichever comes first. Each hop is first relaxed halfway along, in up to 5 of the roomiest ways past the atoms in between. Only hops that may bear on a barrier, and a few more, get a band, by one of those ways. Another way gets one only if its middle lies below that band's top, so a lower way can be missed. A band starts with 5 to 9 images between its ends, and has springs of 1 eV/Å² and the improved tangent. FIRE moves it to 0.3 eV/Å or for 25 steps, and then, with its top image climbing and looser limits for the others, to 0.04 eV/Å or for 80 steps. A band that passes a resting place is split there. A top image that hasn't settled is then moved on its own, by BFGS. A hop is given up if its ends relax to other places, if over 0.12 eV/Å is left on its top image, or if an atom jumps over 2.2 Å between images. In a larger cell BFGS relaxes each form and saddle to 0.01 eV/Å or for 110 steps, with a saddle kept from moving along its unstable mode, or along its band if none is found. It counts as lost there if its fastest atom's distance to one of its 4 nearest neighbours changes by over 0.3 Å. Any band still running 120 minutes into the search is stopped, and so is any relaxation at 180 minutes. Fixed settings of the denser bands in PET-OMat: up to 12 hops that still have no saddle, and may decide the easiest path or the barrier that was asked for, get such bands from two starts, and keep the lower. Those have 7 to 35 images between their ends, whatever number the run has set, and springs of 5 eV/Å². FIRE moves them whole for up to 250 steps, and only then do their top images climb, by BFGS. They are given up 220 minutes into the search, and in this potential the search's other two limits on time are 180 minutes longer than usual. Within one search, any second potential only recalculates the energies, with no atom moved, and its figures aren't given here.", "The remaining notes are on the crystal's structure and ground state.", "The crystal's relaxation began in space group Cm with 32 atoms in the primitive cell, and didn't keep that symmetry.", "Against the structure on which the magnetic orders were first compared, the lowest one's relaxation shifts atoms by up to 0.10 Å."]}, "run_times": {"this_calculation": ["The learned potential PET-OMat, relaxations and nudged elastic bands for an interstitial's hops, then single points of the smaller cell in MACE-MPA-0 (129 atoms, at least 90 paths, minima and saddles relaxed again with 257 atoms): 5.2 h on 16 vCPUs (AMD EPYC)."]}}